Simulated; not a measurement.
{"series": "recombinative desorption, as the site's atoms change (reaction: CH₃* + H* → CH₄(g); crystal: GaN; face: (0001); cover of the other sites: H; site: two neighbouring top atoms)", "what_changes": "the site's atoms", "about": "These values are gathered from the members' own records, and the series may have further members that aren't given here. A pair of members is compared in the methods that have both. The methods disagree on it if two put it in opposite orders, each by more than any stated margin, and it's otherwise too close to tell if one is within that margin. Signs are counted likewise. A percentage is null where the mean size is within the margin. Agreement between methods doesn't show that they're right.", "quantities": [{"quantity": "the barrier from the lowest earlier minimum on the surface to the saddle, in eV", "methods_and_checks": ["Plane-wave PAW DFT on slabs in the DFT code, with no zero-point terms. A learned potential proposed the structures, r²SCAN+rVV10 converged them, and any other method is a single point on those. This sort of step missed our check against measurements. Against 6 measured barriers to the desorption of H₂ from Si, Ge and diamond, and of HCl and HBr from Ge, with zero-point terms added and the lowest of our mechanisms for each, r²SCAN+rVV10 was off by 0.33 eV on average (15% of their mean size), and too high in 4. On the same structures the error was 0.34 eV (15%) in HSE06-D3(BJ), 0.43 eV (19%) in rev-vdW-DF2, 0.49 eV (21%) in RPBE. Of 8 differences over 0.3 eV between those cases, r²SCAN+rVV10 had the right sign in 8, and was off by 0.63 eV (39%) on average. Most of the references rest on desorption peaks with an assumed prefactor, and are uncertain by about 15%. The largest misses, on diamond, are each for one mechanism. RPBE has no dispersion term, so can put a state that dispersion binds, as it does a large adsorbed molecule, far too high. The methods' agreement is therefore also counted without it."], "members": [{"member": "at two neighbouring top atoms (Al–CH₃ and Ga–H), with one top atom in four uncovered", "r²SCAN+rVV10": 2.23, "HSE06-D3(BJ)": 2.33, "rev-vdW-DF2": 2.03, "RPBE": 2.08}, {"member": "at two neighbouring top atoms (B–CH₃ and Ga–H), with one top atom in four uncovered", "note": "Its own record lists a doubt.", "r²SCAN+rVV10": 2.39, "HSE06-D3(BJ)": 2.47, "rev-vdW-DF2": 2.18, "RPBE": 2.22, "ωB97M-V": 2.72}, {"member": "at two neighbouring top atoms (Ga–CH₃ and Ga–H), with one top atom in four uncovered", "r²SCAN+rVV10": 2.54, "HSE06-D3(BJ)": 2.63, "rev-vdW-DF2": 2.33, "RPBE": 2.37}, {"member": "at two neighbouring top atoms (In–CH₃ and Ga–H), with one top atom in four uncovered", "r²SCAN+rVV10": 2.59, "HSE06-D3(BJ)": 2.7, "rev-vdW-DF2": 2.39, "RPBE": 2.45, "ωB97M-V": 2.94}, {"member": "at two neighbouring top atoms (Sc–CH₃ and Ga–H), with one top atom in four uncovered", "r²SCAN+rVV10": 1.35, "HSE06-D3(BJ)": 1.49, "rev-vdW-DF2": 1.16, "RPBE": 1.16, "ωB97M-V": 1.76}], "agreement": {"margin": 0.03, "all methods but RPBE": {"on_each_member's_sign": {"agree": 5, "disagree": 0}, "on_each_pair's_order": {"agree": 10, "disagree": 0}}, "all methods": {"on_each_member's_sign": {"agree": 5, "disagree": 0}, "on_each_pair's_order": {"agree": 10, "disagree": 0}}, "HSE06-D3(BJ) against r²SCAN+rVV10": {"on_each_member's_sign": {"agree": 5, "disagree": 0}, "on_each_pair's_order": {"agree": 10, "disagree": 0}, "mean_difference": 0.104, "mean_absolute_difference_as_percent_of_the_mean_size": 4.7, "mean_absolute_difference_in_changes_between_members_as_percent_of_their_mean_size": 5.0}, "rev-vdW-DF2 against r²SCAN+rVV10": {"on_each_member's_sign": {"agree": 5, "disagree": 0}, "on_each_pair's_order": {"agree": 10, "disagree": 0}, "mean_difference": -0.202, "mean_absolute_difference_as_percent_of_the_mean_size": 9.1, "mean_absolute_difference_in_changes_between_members_as_percent_of_their_mean_size": 1.8}, "ωB97M-V against r²SCAN+rVV10": {"on_each_member's_sign": {"agree": 3, "disagree": 0}, "on_each_pair's_order": {"agree": 3, "disagree": 0}, "mean_difference": 0.363, "mean_absolute_difference_as_percent_of_the_mean_size": 17.2, "mean_absolute_difference_in_changes_between_members_as_percent_of_their_mean_size": 6.5}, "RPBE against r²SCAN+rVV10": {"on_each_member's_sign": {"agree": 5, "disagree": 0}, "on_each_pair's_order": {"agree": 10, "disagree": 0}, "mean_difference": -0.164, "mean_absolute_difference_as_percent_of_the_mean_size": 7.4, "mean_absolute_difference_in_changes_between_members_as_percent_of_their_mean_size": 4.3}}}, {"quantity": "the largest rise on the whole way from the reactants to the products, any desorption included, in eV", "methods_and_checks": ["Plane-wave PAW DFT on slabs in the DFT code, with no zero-point terms. A learned potential proposed the structures, r²SCAN+rVV10 converged them, and any other method is a single point on those. This sort of step missed our check against measurements. Against 6 measured barriers to the desorption of H₂ from Si, Ge and diamond, and of HCl and HBr from Ge, with zero-point terms added and the lowest of our mechanisms for each, r²SCAN+rVV10 was off by 0.33 eV on average (15% of their mean size), and too high in 4. On the same structures the error was 0.34 eV (15%) in HSE06-D3(BJ), 0.43 eV (19%) in rev-vdW-DF2, 0.49 eV (21%) in RPBE. Of 8 differences over 0.3 eV between those cases, r²SCAN+rVV10 had the right sign in 8, and was off by 0.63 eV (39%) on average. Most of the references rest on desorption peaks with an assumed prefactor, and are uncertain by about 15%. The largest misses, on diamond, are each for one mechanism. RPBE has no dispersion term, so can put a state that dispersion binds, as it does a large adsorbed molecule, far too high. The methods' agreement is therefore also counted without it."], "members": [{"member": "at two neighbouring top atoms (Al–CH₃ and Ga–H), with one top atom in four uncovered", "r²SCAN+rVV10": 2.23, "HSE06-D3(BJ)": 2.33, "rev-vdW-DF2": 2.03, "RPBE": 2.08}, {"member": "at two neighbouring top atoms (B–CH₃ and Ga–H), with one top atom in four uncovered", "note": "Its own record lists a doubt.", "r²SCAN+rVV10": 2.39, "HSE06-D3(BJ)": 2.47, "rev-vdW-DF2": 2.18, "RPBE": 2.22, "ωB97M-V": 2.72}, {"member": "at two neighbouring top atoms (Ga–CH₃ and Ga–H), with one top atom in four uncovered", "r²SCAN+rVV10": 2.54, "HSE06-D3(BJ)": 2.63, "rev-vdW-DF2": 2.33, "RPBE": 2.37}, {"member": "at two neighbouring top atoms (In–CH₃ and Ga–H), with one top atom in four uncovered", "r²SCAN+rVV10": 2.59, "HSE06-D3(BJ)": 2.7, "rev-vdW-DF2": 2.39, "RPBE": 2.45, "ωB97M-V": 2.94}, {"member": "at two neighbouring top atoms (Sc–CH₃ and Ga–H), with one top atom in four uncovered", "r²SCAN+rVV10": 1.35, "HSE06-D3(BJ)": 1.49, "rev-vdW-DF2": 1.16, "RPBE": 1.16, "ωB97M-V": 1.76}], "agreement": {"margin": 0.03, "all methods but RPBE": {"on_each_member's_sign": {"agree": 5, "disagree": 0}, "on_each_pair's_order": {"agree": 10, "disagree": 0}}, "all methods": {"on_each_member's_sign": {"agree": 5, "disagree": 0}, "on_each_pair's_order": {"agree": 10, "disagree": 0}}, "HSE06-D3(BJ) against r²SCAN+rVV10": {"on_each_member's_sign": {"agree": 5, "disagree": 0}, "on_each_pair's_order": {"agree": 10, "disagree": 0}, "mean_difference": 0.104, "mean_absolute_difference_as_percent_of_the_mean_size": 4.7, "mean_absolute_difference_in_changes_between_members_as_percent_of_their_mean_size": 5.0}, "rev-vdW-DF2 against r²SCAN+rVV10": {"on_each_member's_sign": {"agree": 5, "disagree": 0}, "on_each_pair's_order": {"agree": 10, "disagree": 0}, "mean_difference": -0.202, "mean_absolute_difference_as_percent_of_the_mean_size": 9.1, "mean_absolute_difference_in_changes_between_members_as_percent_of_their_mean_size": 1.8}, "ωB97M-V against r²SCAN+rVV10": {"on_each_member's_sign": {"agree": 3, "disagree": 0}, "on_each_pair's_order": {"agree": 3, "disagree": 0}, "mean_difference": 0.363, "mean_absolute_difference_as_percent_of_the_mean_size": 17.2, "mean_absolute_difference_in_changes_between_members_as_percent_of_their_mean_size": 6.5}, "RPBE against r²SCAN+rVV10": {"on_each_member's_sign": {"agree": 5, "disagree": 0}, "on_each_pair's_order": {"agree": 10, "disagree": 0}, "mean_difference": -0.164, "mean_absolute_difference_as_percent_of_the_mean_size": 7.4, "mean_absolute_difference_in_changes_between_members_as_percent_of_their_mean_size": 4.3}}}, {"quantity": "the reaction energy, in eV", "methods_and_checks": ["Plane-wave PAW DFT on slabs in the DFT code, with no zero-point terms. A learned potential proposed the structures, r²SCAN+rVV10 converged them, and any other method is a single point on those. This sort of step missed our check against measurements. Against 6 measured barriers to the desorption of H₂ from Si, Ge and diamond, and of HCl and HBr from Ge, with zero-point terms added and the lowest of our mechanisms for each, r²SCAN+rVV10 was off by 0.33 eV on average (15% of their mean size), and too high in 4. On the same structures the error was 0.34 eV (15%) in HSE06-D3(BJ), 0.43 eV (19%) in rev-vdW-DF2, 0.49 eV (21%) in RPBE. Of 8 differences over 0.3 eV between those cases, r²SCAN+rVV10 had the right sign in 8, and was off by 0.63 eV (39%) on average. Most of the references rest on desorption peaks with an assumed prefactor, and are uncertain by about 15%. The largest misses, on diamond, are each for one mechanism. RPBE has no dispersion term, so can put a state that dispersion binds, as it does a large adsorbed molecule, far too high. The methods' agreement is therefore also counted without it."], "members": [{"member": "at two neighbouring top atoms (Al–CH₃ and Ga–H), with one top atom in four uncovered", "r²SCAN+rVV10": 2.17, "HSE06-D3(BJ)": 2.26, "rev-vdW-DF2": 1.8, "RPBE": 1.35}, {"member": "at two neighbouring top atoms (B–CH₃ and Ga–H), with one top atom in four uncovered", "note": "Its own record lists a doubt.", "r²SCAN+rVV10": 1.48, "HSE06-D3(BJ)": 1.55, "rev-vdW-DF2": 1.11, "RPBE": 0.46, "ωB97M-V": 1.49}, {"member": "at two neighbouring top atoms (Ga–CH₃ and Ga–H), with one top atom in four uncovered", "r²SCAN+rVV10": 2.11, "HSE06-D3(BJ)": 2.28, "rev-vdW-DF2": 1.94, "RPBE": 1.44}, {"member": "at two neighbouring top atoms (In–CH₃ and Ga–H), with one top atom in four uncovered", "r²SCAN+rVV10": 1.26, "HSE06-D3(BJ)": 1.33, "rev-vdW-DF2": 0.93, "RPBE": 0.49, "ωB97M-V": 1.41}, {"member": "at two neighbouring top atoms (Sc–CH₃ and Ga–H), with one top atom in four uncovered", "r²SCAN+rVV10": 0.88, "HSE06-D3(BJ)": 1.03, "rev-vdW-DF2": 0.57, "RPBE": 0.16, "ωB97M-V": 1.12}], "agreement": {"margin": 0.03, "all methods but RPBE": {"on_each_member's_sign": {"agree": 5, "disagree": 0}, "on_each_pair's_order": {"agree": 9, "disagree": 1}}, "all methods": {"on_each_member's_sign": {"agree": 5, "disagree": 0}, "on_each_pair's_order": {"agree": 8, "disagree": 1, "too_close_to_tell": 1}}, "HSE06-D3(BJ) against r²SCAN+rVV10": {"on_each_member's_sign": {"agree": 5, "disagree": 0}, "on_each_pair's_order": {"agree": 9, "disagree": 0, "too_close_to_tell": 1}, "mean_difference": 0.11, "mean_absolute_difference_as_percent_of_the_mean_size": 7.0, "mean_absolute_difference_in_changes_between_members_as_percent_of_their_mean_size": 8.2}, "rev-vdW-DF2 against r²SCAN+rVV10": {"on_each_member's_sign": {"agree": 5, "disagree": 0}, "on_each_pair's_order": {"agree": 9, "disagree": 1}, "mean_difference": -0.31, "mean_absolute_difference_as_percent_of_the_mean_size": 19.6, "mean_absolute_difference_in_changes_between_members_as_percent_of_their_mean_size": 13.4}, "ωB97M-V against r²SCAN+rVV10": {"on_each_member's_sign": {"agree": 3, "disagree": 0}, "on_each_pair's_order": {"agree": 3, "disagree": 0}, "mean_difference": 0.133, "mean_absolute_difference_as_percent_of_the_mean_size": 11.0, "mean_absolute_difference_in_changes_between_members_as_percent_of_their_mean_size": 38.3}, "RPBE against r²SCAN+rVV10": {"on_each_member's_sign": {"agree": 5, "disagree": 0}, "on_each_pair's_order": {"agree": 8, "disagree": 1, "too_close_to_tell": 1}, "mean_difference": -0.8, "mean_absolute_difference_as_percent_of_the_mean_size": 50.6, "mean_absolute_difference_in_changes_between_members_as_percent_of_their_mean_size": 23.3}}}]}